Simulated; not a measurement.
{"formula": "Ca2VPt3Si4", "space_group": "P-4m2", "property": "orbital make-up of the electronic states", "method": {"name": "r²SCAN, with Löwdin's projections of the states", "program": "our DFT code", "known_error": "In our tests on 61 crystals, our DFT code and VASP agreed within 0.05 eV on a centre and 1 point on a share nine times in ten, but another choice of orbitals often changes a share by 10 to 60% of itself, and typically moves a centre by 0.1 eV, or by 0.3 for an early metal's d and 0.7 for a metal's p."}, "notes": ["Our DFT code projects the states on free atoms' orbitals, made orthogonal by Löwdin's method, and our own script averages over energy, so counts and shares are approximate.", "A shell's centre is the mean energy of the middle 80% of its filled states, over all its element's atoms, and its marks are the means around their 10% and 90% points. Its count includes its share of the bonds, so a formally empty shell has one too.", "Energies are from the Fermi level, and states are counted down to −12 eV, or −17 for V 3d and Si 3p. A shell may have gaps between its marks, so its centre is a mean and needn't be a level. Weight in a distant band can pull a mark far out, and the centre too.", "Densities of states are of both spins, and are converged to about 5%, except beside narrow peaks and in dips. Those at the Fermi level are averaged over about 0.1 eV, so beside a steep edge they take in its tail.", "The rest of the states lies in shells that aren't named, such as most elements' outer s, or in no orbital, as between the atoms. Most metals' empty p shells aren't projected on, so their neighbours' counts and shares take in part of that weight.", "The empty d shell of Ca is projected on for the shares, and not for the counts.", "The d shell of Ca is wide enough to take in part of the neighbours' states, so its weight at the Fermi level can be too high.", "These states are calculated without spin–orbit coupling, which would split Pt 5d.", "The remaining notes are on the crystal's structure and ground state.", "A non-collinear magnetic order, of which none was calculated, may be lower.", "r²SCAN can give a metal moments that are too large, or that the real one lacks, and can choose the wrong order."], "values": {"filled_shells": {"V 3d": {"electrons_per_atom": 4.0, "centre_eV": -1.6, "lower_mark_eV": -4.5, "upper_mark_eV": -0.4}, "Pt 5d": {"electrons_per_atom": 9.0, "centre_eV": -4.38, "lower_mark_eV": -6.3, "upper_mark_eV": -2.2}, "Si 3p": {"electrons_per_atom": 3.1, "centre_eV": -3.66, "lower_mark_eV": -7.0, "upper_mark_eV": -0.7}}, "states_at_the_fermi_level_per_eV_per_atom": 0.47, "mean_states_per_eV_per_atom_in_ranges_from_the_fermi_level": {"−1.5 to 0 eV": 0.53, "−0.3 to 0 eV": 0.47, "0 to 0.3 eV": 0.46, "0 to 1.5 eV": 0.4}, "shares_at_the_fermi_level_percent": {"Si 3p": 33, "V 3d": 25, "Pt 5d": 16, "Ca 3d": 14, "the rest": 12}, "states_at_the_fermi_level_per_eV_per_atom_of_its_element": {"Ca 3d": 0.34, "V 3d": 1.17, "Pt 5d": 0.25, "Si 3p": 0.39}}, "structure": {"cell": {"a": 4.147, "c": 10.186}, "sites": [["Ca", "2g", 0, 0.5, 0.2529], ["V", "1a", 0, 0, 0], ["Pt", "1b", 0.5, 0.5, 0], ["Pt", "2g", 0, 0.5, 0.6236], ["Si", "1c", 0.5, 0.5, 0.5], ["Si", "1d", 0, 0, 0.5], ["Si", "2g", 0, 0.5, 0.8647]], "relaxed_in": "r²SCAN", "starting_structure": "a calculated one from the Alexandria database"}, "ground_state": {"method": "r²SCAN", "program": "our DFT code", "energy_above_hull_meV_per_atom": 43, "magnetic_order": "antiferromagnetic"}, "notes_on_the_results": {"notes": ["Within 1.5 eV of the Fermi level the density of states, per eV and atom and averaged over about 0.1 eV, is highest (0.66) at −0.90 eV. Within 1.5 eV of the Fermi level it is lowest (0.33) at +0.45 eV."]}, "run_times": {"this_property": ["Our DFT code, r²SCAN single point with density of states, 2 runs (20 atoms, 144 k-points, 847-point k-mesh for the density of states, spin-polarised): 2.2 to 2.6 min each on 16 vCPUs (AMD EPYC).", "Of these, the runs added for the analysis of the shells (methods run: r²SCAN) used 35 vCPU-minutes.", "Of these, the runs added for the analysis of the Fermi level (methods run: r²SCAN) used 42 vCPU-minutes.", "A calculation may also rest on runs that weren't added for it."]}}